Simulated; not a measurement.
{"formula": "Au2Al", "space_group": "Pnma", "property": "Bader charges", "method": {"name": "r²SCAN, with Bader's analysis of the density", "program": "our DFT code", "known_error": "In our tests on over 100 crystals, our DFT code's and VASP's mean charges of an element differed by 0.01 e in the median, and by about 0.3 e at most, in perchlorates, where our DFT code's match a calculation with all the electrons."}, "notes": ["Sites are numbered by element in the order of the structure's list, and are given only where an element's atoms differ by 0.05 e or more.", "A Bader charge is not an oxidation state: in a salt it's usually smaller, and in an alloy it also counts how the atoms share the space.", "Our own script averages the atoms' charges, and gives any maximum of the density on a bond between two like atoms of a non-metal or metalloid to those atoms.", "Electrons between the atoms, as in an electride, count as an atom's unless the density has a maximum there.", "The values leave out spin–orbit coupling."], "values": {"mean_charges_e": {"Au": -0.99, "Al": 1.98}, "charges_of_unlike_sites_e": {"Au1": -1.11, "Au2": -0.87}, "mean_basin_volumes_Å3": {"Au": 21.5, "Al": 6.4}}, "structure": {"cell": {"a": 6.791, "b": 3.256, "c": 8.944}, "sites": [["Au", "4c", 0.085, 0.25, 0.1154], ["Au", "4c", 0.149, 0.25, 0.4235], ["Al", "4c", 0.1335, 0.25, 0.7225]], "relaxed_in": "r²SCAN", "starting_structure": "a calculated one from the Materials Project"}, "ground_state": {"method": "r²SCAN", "program": "our DFT code", "energy_above_hull_meV_per_atom": 0, "magnetic_order": "none"}, "run_times": {"this_property": ["Our DFT code, r²SCAN single point with Bader charges (12 atoms, 440 k-points): 1.7 min on 4 vCPUs (Intel Xeon)."]}}